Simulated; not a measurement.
{"formula": "K2Ti6O13", "space_group": "C2/m", "property": "the gap's shift by zero-point motion and by warming, and its slope", "method": {"name": "the gap with temperature, starting from the crystal as relaxed in r²SCAN", "program": "VASP 6.6.1; our DFT code; the learned potential PET-OMAD; the learned potential PET-MAD", "settings": {"functional": "r2SCAN"}, "run_in": "r²SCAN", "in_general": "Second-order perturbation theory (Allen, Heine and Cardona, non-adiabatic) shifts the ground state's band edges by PBEsol's or r²SCAN's harmonic phonons, corrected for long polar waves. Thermal expansion comes from a learned potential, which relaxes the crystal itself, and its effect from the ground state's method. Anharmonicity, spin–orbit coupling and excitons are omitted. PBE's zero-point shifts mostly lie within 25% of measured ones (Miglio and others, 2020), and slopes are usually too gentle. A run that names no functional takes r²SCAN where the tool allows that for the crystal, and otherwise PBEsol. In our tests on 15 crystals, r²SCAN's zero-point shifts were 40% over measured ones at the median. PBEsol's shifts are ABINIT's or Quantum ESPRESSO 7.5's, with our own pseudopotentials. r²SCAN's are VASP's, from displaced supercells. Our scripts join the sums and work out α, the expansion, supercells' force constants and, outside ABINIT, the longest waves."}, "caution": "Some of these results are doubtful; see the notes after them.", "values": {"zero-point_shift_of_the_gap_with_r²SCAN's_phonons_in_meV": null, "shift_of_the_gap_at_300_K_from_the_static_crystal's_with_r²SCAN's_phonons_in_meV": null, "change_of_the_gap_with_temperature_near_300_K_with_r²SCAN's_phonons_in_meV/K": null, "change_of_the_gap_with_temperature_near_300_K_at_a_fixed_lattice_with_r²SCAN's_phonons_in_meV/K": -0.529, "zero-point_shift_of_the_gap_at_a_fixed_lattice_with_r²SCAN's_phonons_in_meV": -749, "shift_of_the_gap_at_300_K_at_a_fixed_lattice_with_r²SCAN's_phonons_in_meV": -833, "band_gap_at_300_K_with_r²SCAN's_phonons_in_eV": null, "Fröhlich_coupling_α_of_the_more_strongly_coupled_carrier_with_r²SCAN's_phonons": 8.2}, "structure": {"cell": {"a": 15.625, "b": 3.787, "c": 9.138, "beta": 99.81}, "sites": [["K", "4i", 0.4545, 0, 0.2448], ["Ti", "4i", 0.1146, 0, 0.0965], ["Ti", "4i", 0.1709, 0, 0.4376], ["Ti", "4i", 0.2319, 0, 0.7761], ["O", "2a", 0, 0, 0], ["O", "4i", 0.0779, 0, 0.2908], ["O", "4i", 0.1346, 0, 0.6159], ["O", "4i", 0.1669, 0, 0.9157], ["O", "4i", 0.2392, 0, 0.2406], ["O", "4i", 0.2965, 0, 0.5716], ["O", "4i", 0.3581, 0, 0.887]], "relaxed_in": "r²SCAN", "starting_structure": "a measured one from the Crystallography Open Database"}, "notes_on_the_results": {"notes": ["The gap with temperature, by the non-adiabatic theory of Allen, Heine and Cardona in VASP, with r²SCAN's electrons and harmonic phonons in the ground state's own cell. Relaxed again in this calculation, the atoms move by up to 0.01 Å. Between the ground state's band edges this calculation has a gap of 3.31 eV.", "At a fixed lattice, zero-point motion moves the valence edge (at the zone-boundary point k = (0.5, 0.5, −0.5)) by +436 meV and the conduction edge (at Γ) by −313, and so the gap by −749. At 300 K these are +501, −332 and −833 meV.", "For comparison, the long-range field of polar phonons alone would bind a hole by 702 meV (α = 8.2, with ⟨√m⟩² = 14 electron masses), and an electron by 471 meV (α = 5.5, with ⟨√m⟩² = 6.1 electron masses). That is Fröhlich's αħω, with ε∞ = 4.8, ε₀ = 28.7 and a mean polar phonon of 86 meV. The Born charges and ε∞ are by perturbation theory in our DFT code, with r²SCAN.", "The phonons' mean energy is 46 meV. The atoms' root mean square displacements along one axis at 0 and 300 K are, in pm: O 5.8 and 9.2; K 6.1 and 12.5; Ti 3.9 and 6.9.", "The crystal distorts, or has imaginary modes at rest or under a slight strain, in the learned potential PET-OMAD, which relaxes the structure in place of DFT. The thermal expansion is left out, since in the learned potential PET-MAD, which relaxes the structure in place of DFT, the crystal's phonons, averaged over its pulls and pushes, have an imaginary mode of 57i cm⁻¹. It may be unstable, or turn so under a slight strain, but a potential can also invent such a mode.", "Without the expansion there are no totals. At a fixed lattice, the gap changes by −0.529 meV/K near 300 K.", "The phonons were calculated in one supercell, of 126 atoms and with one wave vector for its electrons, and interpolated to a mesh of 20×20×8, with a correction for longer polar waves. Halving that mesh moves the shifts at 0 and 300 K by 15 and 14 meV, and the slope by 0.01 meV/K. A hole couples so strongly that it may well trap itself, which this theory leaves out. Another valley lies close to the conduction edge, and may shift differently. An electron couples so strongly that it may well trap itself, which this theory leaves out. The sum's broadening, of 20 meV, makes the polar phonons' part of the slope a tenth or two too steep."]}, "run_times": {"this_calculation": ["Our DFT code, r²SCAN single point (21 atoms, 36 k-points): 7 s on 4 vCPUs (AMD EPYC).", "Our DFT code, r²SCAN DFPT permittivity and Born charges with their ground state (21 atoms, 36 k-points, further k-points of its own for the field's response): 15 s on 16 vCPUs (AMD EPYC).", "The learned potential PET-OMAD, relaxation, and quasi-harmonic phonons in supercells (21-atom unit cell): 2.0 min on 16 vCPUs (Intel Xeon).", "The learned potential PET-MAD, relaxation, and quasi-harmonic phonons in supercells (21-atom unit cell): 2.8 min on 16 vCPUs (Intel Xeon).", "Our DFT code, r²SCAN single point with band energies, 2 runs (21 atoms, 36 k-points): 8 s (bands at 9 k-points) and 9 s (bands at 23 k-points) on 4 vCPUs (AMD EPYC).", "Our DFT code, r²SCAN single point with band energies (21 atoms, 36 k-points, bands at 30 k-points): 12 s on 16 vCPUs (AMD EPYC)."]}}